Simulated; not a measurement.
{"formula": "YbRu2Ge2", "space_group": "I4/mmm", "property": "Bader charges", "method": {"name": "r²SCAN, with Bader's analysis of the density", "program": "our DFT code", "known_error": "In our tests on over 100 crystals, our DFT code's and VASP's mean charges of an element differed by 0.01 e in the median, and by about 0.3 e at most, in perchlorates, where our DFT code's match a calculation with all the electrons."}, "notes": ["A Bader charge is not an oxidation state: in a salt it's usually smaller, and in an alloy it also counts how the atoms share the space.", "Our own script averages the atoms' charges, and gives any maximum of the density on a bond between two like atoms of a non-metal or metalloid to those atoms.", "Electrons between the atoms, as in an electride, count as an atom's unless the density has a maximum there.", "The values leave out spin–orbit coupling.", "The remaining notes are on the crystal's structure and ground state.", "r²SCAN binds trivalent Yb too weakly, by about 0.6 eV for each Yb atom beyond its usual error, and divalent YbCl₂ by 0.4, in our tests against measurement. It also puts Yb's filled 4f levels too high, which narrows the gap of a compound of divalent Yb or closes it."], "caution": "The crystal's structure or ground state is in some doubt; see the notes after the results.", "structure": {"cell": {"a": 4.237, "c": 9.861}, "sites": [["Yb", "2a", 0, 0, 0], ["Ru", "4d", 0, 0.5, 0.25], ["Ge", "4e", 0, 0, 0.3685]], "relaxed_in": "r²SCAN", "starting_structure": "a calculated one from the Materials Project"}, "values": {"mean_charges_e": {"Yb": 1.54, "Ru": -0.61, "Ge": -0.17}, "mean_basin_volumes_Å3": {"Yb": 16.0, "Ru": 19.2, "Ge": 17.1}}, "ground_state": {"method": "r²SCAN", "program": "our DFT code", "energy_above_hull_meV_per_atom": 0, "magnetic_order": "antiferromagnetic"}, "notes_on_the_results": {"notes": ["The remaining notes are on the crystal's structure and ground state.", "DFT often gives a metal weak moments that the real one lacks, so this one's may not be real.", "Spin–orbit coupling takes the ground state's density of states at the Fermi level from 1.13 to 1.65 per eV per atom. So large a change may come from a sharp peak, and is then unreliable.", "Spin–orbit coupling takes the ground state's largest spin moment from 0.30 to 0.20 μB."]}, "run_times": {"this_property": ["Our DFT code, r²SCAN single point with Bader charges (10 atoms, 576 k-points, spin-polarised): 8.3 min on 32 vCPUs (AMD EPYC)."]}}